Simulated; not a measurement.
{"material": "amorphous SiO₂/largely crystalline HfO₂ with an oxide layer of 75% Nd and 25% Dy", "family": "dipole layers between amorphous silica and largely crystalline hafnia", "design": {"dopant": "Dy", "codopant": "Nd", "share": 75}, "added_cations_1e14_per_cm2": {"Dy": 1.81, "Nd": 5.44}, "method": "Learned potentials made this structure. NEP89 quenched the two films, and PET-MAD relaxed them, and then, with every mass set to 25 u, melted the middle of the stack at 5000 K, held it at 3200 K for 4.5 ps, cooled it to 1400 K in 9 ps and then to 100 K, and relaxed it. r²SCAN in our DFT code at 500 eV (PAW, Γ point, dipole correction) then relaxed it for up to 12 steps, towards 0.12 eV/Å. Atoms tagged 0 stayed where the potentials put them, and those tagged 2 moved as one body. The undoped stacks' and crystalline oxides' values were calculated beforehand in our DFT code, with the same PAW files. A threshold shift is the vacuum step of a blank, which is the same stack with a layer of HfO₂, less this stack's. The learned potential is poor for open 4f shells, so it melted Y in place of Dy, and only the DFT relaxation tells the two apart. There Dy is trivalent, with its 4f electrons held in the core, so their levels are left out of the gap. The learned potential is poor for open 4f shells, so it melted La in place of Nd, and only the DFT relaxation tells the two apart. There Nd is trivalent, with its 4f electrons held in the core, so their levels are left out of the gap.", "check_against_measurements": "This method missed its check: for six elements, differences between mean shifts were 0.32 V off, where 0.25 was allowed and predicting no change gives 0.44. That supports a large change's direction, and not its size. The other quantities are unchecked. Measured with Dy alone, in other stacks: about −0.25 V from a 1 nm cap, of which an unknown share reached the interface (Van Elshocht et al., Journal of Vacuum Science and Technology B 27, 209, 2009). No measured shift was compared for Nd.", "limits": "There is no silicon channel, gate metal or fixed charge, and the layer was put at the interface by hand. The potentials have no explicit long-range electrostatics. PET-MAD's energies favour large dipoles more than r²SCAN's do, so it probably exaggerates differences between layers. The slab's free faces can set its gap. The melt's height is fixed by an assumed volume for each oxide, which the added thickness mostly repeats.", "note": "This is one small glass. Its step scatters from glass to glass by 0.6 to 1.2 V, depending on the layer, so only the mean of many is a prediction. A state's shares are as our DFT code divides it among the atoms, and another division would give other shares.", "caution": "Some of these results are doubtful; see the notes after them.", "zero_of_the_shifts": "The blank only adds HfO₂ to HfO₂, which should shift nothing, yet its vacuum step lies 0.26 ± 0.05 V from that of the stack with no layer, for an unknown cause. So the zero of these shifts is unsure by about that much, and those from the blank were mostly more negative than the measured ones.", "threshold_shift_of_all_cells_V": {"mean": -0.584, "standard_error": 0.072, "cells": 128, "mean_from_the_stack_with_no_layer": -0.319}, "r2SCAN": {"vacuum_step_hafnia_less_silica_eV": -0.834, "slab_gap_eV": 4.192, "highest_filled_state_shares": {"Si": 0.0, "O": 0.95, "Hf": 0.05, "Nd": 0.0, "Dy": 0.0}, "lowest_empty_state_shares": {"Si": 0.04, "O": 0.55, "Hf": 0.27, "Nd": 0.12, "Dy": 0.02}, "threshold_shift_V": -0.585, "largest_force_left_eV_per_angstrom": 0.038, "dopants": {"Dy": {"effective_coordination_number": 5.15, "oxygen_bond_angstrom": 2.261, "share_of_its_oxygens_on_Si": 0.36, "share_of_its_oxygens_on_Hf": 0.73}, "Nd": {"effective_coordination_number": 6.04, "oxygen_bond_angstrom": 2.426, "share_of_its_oxygens_on_Si": 0.55, "share_of_its_oxygens_on_Hf": 0.45}}, "Si_O_Si_bridges": 41, "oxygens_on_one_Si": 14, "O_O_bonds": 0}, "structure_from_the_learned_potentials": {"cell_angstrom": [10.5, 10.5, 30.0], "elements": "Si O O Si Si Si Si O O Si Si O Si O O O O O O Si O O Si O O O O Si O Si O Si O O O O O O Si O O O Si O Si O Si Si O Si O Si Si O O Si O O O O O O O Si O Si O O O O O O O O O Hf Hf Hf O O O Hf O Hf O Hf O Hf Hf Hf O O O Hf O O Hf Hf O O Hf Hf O O O Hf O O Hf O O Hf O O O O O Hf Hf O O Hf O O Hf O O Hf Hf O O O O O O O O O O O Hf O O O O Nd Dy Dy O O Nd O O O O Nd O O O Nd O O Nd Nd", "tags": "00011000001101010111011001100101111101110100111110001101111001001010101012121222221222212211211211212121112211121121212211221222211121121121112211111111111111111111", "positions_angstrom": [[0.76, 0.581, 6.191], [4.452, 4.374, 8.357], [8.65, 3.185, 7.08], [6.998, 1.548, 15.038], [9.407, 4.748, 10.834], [4.683, 7.5, 6.89], [5.706, 1.906, 6.283], [0.191, 9.733, 6.898], [2.17, 0.05, 5.538], [8.631, 1.666, 6.491], [7.111, 6.625, 10.944], [6.928, 8.264, 11.29], [9.533, 9.768, 8.04], [0.902, 5.724, 14.178], [4.379, 6.017, 6.277], [10.126, 3.503, 13.729], [1.183, 1.844, 7.116], [3.936, 1.379, 9.98], [8.553, 3.59, 11.628], [0.313, 0.448, 13.188], [5.341, 3.475, 6.019], [6.314, 5.757, 11.983], [3.691, 4.387, 12.6], [3.704, 10.429, 7.793], [3.813, 7.754, 8.246], [6.734, 0.301, 14.017], [0.345, 4.856, 11.594], [9.352, 4.511, 7.684], [2.787, 3.875, 6.38], [10.048, 5.999, 15.218], [4.206, 8.718, 5.9], [8.923, 2.727, 12.954], [10.25, 9.87, 9.494], [7.605, 2.734, 13.952], [4.643, 3.276, 13.287], [10.213, 8.277, 11.66], [7.197, 1.58, 5.74], [3.864, 5.811, 13.271], [3.229, 4.418, 9.467], [6.858, 6.613, 9.361], [8.646, 0.603, 7.733], [3.662, 3.999, 10.992], [1.56, 3.396, 7.327], [2.054, 3.38, 8.873], [3.172, 7.528, 9.693], [1.823, 2.804, 17.204], [0.748, 4.495, 13.12], [5.558, 9.059, 10.784], [4.377, 7.947, 10.724], [7.62, 7.162, 8.039], [9.89, 1.242, 5.498], [4.726, 0.668, 8.823], [5.311, 10.116, 13.571], [5.681, 1.904, 15.889], [8.622, 8.436, 8.036], [0.585, 9.192, 10.72], [8.684, 6.18, 11.066], [5.692, 9.947, 9.444], [4.049, 0.481, 14.012], [9.582, 4.357, 9.28], [0.354, 4.46, 7.048], [1.912, 8.474, 10.071], [4.675, 0.869, 5.564], [4.265, 4.461, 6.732], [1.091, 10.429, 11.753], [3.661, 10.243, 6.168], [2.729, 5.958, 9.718], [8.454, 5.859, 7.455], [2.196, 3.773, 13.058], [5.608, 1.663, 7.9], [8.238, 1.355, 16.056], [6.298, 7.531, 7.152], [10.41, 3.384, 18.734], [6.562, 1.509, 24.5], [7.315, 10.211, 20.099], [5.124, 1.508, 22.974], [5.827, 8.35, 16.024], [10.379, 5.003, 22.97], [6.236, 10.257, 22.687], [9.006, 5.002, 24.438], [3.71, 6.763, 22.495], [10.374, 1.508, 22.971], [2.299, 1.953, 20.033], [5.121, 8.509, 22.98], [3.708, 10.261, 22.492], [7.709, 10.256, 24.072], [8.968, 3.248, 22.487], [3.927, 6.724, 20.263], [7.712, 6.756, 24.072], [7.712, 3.253, 24.07], [9.547, 0.787, 18.372], [1.184, 10.25, 19.655], [3.75, 8.513, 24.452], [1.283, 5.037, 17.948], [6.234, 9.323, 17.732], [8.962, 6.758, 22.488], [3.032, 10.494, 20.404], [9.353, 10.165, 20.168], [1.31, 8.508, 24.499], [10.005, 4.986, 20.909], [2.459, 6.758, 24.077], [9.182, 3.253, 20.37], [6.245, 3.256, 22.679], [10.053, 1.538, 20.849], [7.524, 6.582, 19.882], [3.786, 3.349, 20.304], [0.995, 3.256, 22.679], [6.567, 5.004, 24.5], [0.969, 1.459, 18.486], [3.772, 10.412, 18.571], [3.752, 4.584, 16.175], [2.461, 3.256, 24.073], [4.752, 1.487, 20.735], [2.74, 8.249, 19.718], [0.988, 6.758, 22.686], [5.167, 8.349, 20.796], [0.986, 10.259, 22.686], [9.424, 6.831, 20.185], [2.457, 10.259, 24.076], [9.002, 8.508, 24.443], [10.25, 7.531, 15.578], [6.71, 8.33, 19.418], [3.752, 1.508, 24.448], [3.717, 3.254, 22.491], [5.265, 4.955, 17.467], [6.237, 6.759, 22.689], [1.315, 5.005, 24.499], [10.373, 8.508, 22.972], [5.128, 5.005, 22.976], [8.822, 8.58, 18.848], [7.709, 2.972, 19.104], [10.222, 8.509, 20.947], [8.958, 10.258, 22.485], [4.874, 4.982, 20.908], [2.691, 5.017, 19.476], [6.562, 8.507, 24.502], [5.438, 6.436, 15.816], [5.117, 6.697, 18.59], [1.31, 1.511, 24.501], [7.705, 8.55, 15.474], [2.522, 8.894, 17.768], [2.114, 6.768, 17.176], [3.756, 5.007, 24.444], [9.002, 1.503, 24.445], [1.465, 1.336, 13.841], [6.388, 4.98, 14.135], [3.175, 6.581, 15.269], [8.743, 3.278, 17.148], [1.324, 10.34, 17.054], [10.231, 4.843, 16.349], [9.464, 9.55, 16.625], [6.955, 4.406, 16.617], [9.493, 1.278, 12.595], [10.149, 9.853, 14.14], [8.708, 5.861, 14.285], [3.16, 1.402, 12.015], [4.824, 3.295, 18.568], [3.749, 8.604, 16.231], [5.208, 10.165, 11.933], [6.048, 1.159, 18.659], [5.357, 8.599, 14.047], [10.483, 6.231, 18.67], [3.241, 2.242, 15.516], [8.748, 8.179, 13.38]]}, "structure_after_r2SCAN": {"cell_angstrom": [10.5, 10.5, 30.0], "elements": "Si O O Si Si Si Si O O Si Si O Si O O O O O O Si O O Si O O O O Si O Si O Si O O O O O O Si O O O Si O Si O Si Si O Si O Si Si O O Si O O O O O O O Si O Si O O O O O O O O O Hf Hf Hf O O O Hf O Hf O Hf O Hf Hf Hf O O O Hf O O Hf Hf O O Hf Hf O O O Hf O O Hf O O Hf O O O O O Hf Hf O O Hf O O Hf O O Hf Hf O O O O O O O O O O O Hf O O O O Nd Dy Dy O O Nd O O O O Nd O O O Nd O O Nd Nd", "tags": "00011000001101010111011001100101111101110100111110001101111001001010101012121222221222212211211211212121112211121121212211221222211121121121112211111111111111111111", "positions_angstrom": [[0.76, 0.581, 6.191], [4.452, 4.374, 8.357], [8.65, 3.185, 7.08], [7.003, 1.423, 14.958], [9.412, 4.723, 10.838], [4.683, 7.5, 6.89], [5.706, 1.906, 6.283], [0.191, 9.733, 6.898], [2.17, 0.05, 5.538], [8.631, 1.666, 6.491], [7.138, 6.629, 10.958], [6.95, 8.269, 11.3], [9.533, 9.768, 8.04], [0.932, 5.63, 14.144], [4.379, 6.017, 6.277], [10.15, 3.418, 13.698], [1.183, 1.844, 7.116], [3.923, 1.367, 9.969], [8.565, 3.543, 11.611], [0.36, 0.4, 13.164], [5.341, 3.475, 6.019], [6.363, 5.748, 11.996], [3.728, 4.303, 12.564], [3.704, 10.429, 7.793], [3.813, 7.754, 8.246], [6.688, 0.239, 13.894], [0.362, 4.8, 11.578], [9.352, 4.511, 7.684], [2.787, 3.875, 6.38], [10.057, 5.874, 15.169], [4.206, 8.718, 5.9], [8.942, 2.656, 12.919], [10.28, 9.886, 9.474], [7.616, 2.652, 13.919], [4.66, 3.177, 13.261], [10.277, 8.245, 11.587], [7.197, 1.58, 5.74], [3.92, 5.722, 13.217], [3.236, 4.395, 9.465], [6.884, 6.618, 9.374], [8.646, 0.603, 7.733], [3.704, 3.938, 10.961], [1.56, 3.396, 7.327], [2.054, 3.38, 8.873], [3.195, 7.498, 9.693], [1.914, 2.666, 17.093], [0.78, 4.401, 13.089], [5.568, 9.035, 10.757], [4.422, 7.885, 10.703], [7.62, 7.162, 8.039], [9.89, 1.242, 5.498], [4.726, 0.668, 8.823], [5.258, 10.047, 13.511], [5.703, 1.751, 15.853], [8.622, 8.436, 8.036], [0.634, 9.192, 10.679], [8.71, 6.166, 11.088], [5.701, 9.932, 9.42], [4.012, 0.426, 13.966], [9.582, 4.357, 9.28], [0.354, 4.46, 7.048], [1.959, 8.478, 10.036], [4.675, 0.869, 5.564], [4.265, 4.461, 6.732], [1.154, 10.418, 11.72], [3.661, 10.243, 6.168], [2.738, 5.934, 9.729], [8.454, 5.859, 7.455], [2.229, 3.683, 12.997], [5.608, 1.663, 7.9], [8.261, 1.171, 15.939], [6.298, 7.531, 7.152], [10.488, 3.201, 18.598], [6.68, 1.3, 24.349], [7.426, 10.043, 19.946], [5.242, 1.299, 22.823], [5.885, 8.246, 15.901], [10.497, 4.794, 22.819], [6.354, 10.048, 22.536], [9.125, 4.793, 24.287], [3.828, 6.554, 22.343], [10.492, 1.298, 22.82], [2.392, 1.765, 19.903], [5.24, 8.3, 22.828], [3.826, 10.052, 22.34], [7.827, 10.047, 23.921], [9.086, 3.038, 22.335], [4.053, 6.535, 20.129], [7.83, 6.546, 23.921], [7.831, 3.043, 23.919], [9.63, 0.637, 18.21], [1.309, 10.033, 19.452], [3.869, 8.304, 24.301], [1.38, 4.844, 17.822], [6.321, 9.213, 17.602], [9.08, 6.548, 22.336], [3.146, 10.32, 20.269], [9.455, 9.971, 19.995], [1.428, 8.299, 24.348], [10.08, 4.774, 20.769], [2.577, 6.548, 23.925], [9.272, 3.04, 20.222], [6.363, 3.047, 22.528], [10.174, 1.333, 20.685], [7.626, 6.427, 19.724], [3.883, 3.166, 20.15], [1.114, 3.046, 22.528], [6.686, 4.795, 24.348], [1.062, 1.285, 18.342], [3.866, 10.26, 18.436], [3.851, 4.47, 16.054], [2.579, 3.046, 23.922], [4.864, 1.289, 20.576], [2.872, 8.08, 19.621], [1.106, 6.548, 22.535], [5.308, 8.149, 20.653], [1.104, 10.049, 22.534], [9.519, 6.631, 20.061], [2.575, 10.05, 23.925], [9.121, 8.298, 24.291], [10.207, 7.424, 15.494], [6.824, 8.178, 19.26], [3.87, 1.299, 24.297], [3.835, 3.045, 22.339], [5.367, 4.784, 17.348], [6.355, 6.549, 22.537], [1.434, 4.796, 24.348], [10.491, 8.299, 22.821], [5.246, 4.796, 22.824], [8.943, 8.42, 18.65], [7.788, 2.751, 18.96], [10.318, 8.318, 20.79], [9.077, 10.049, 22.334], [4.991, 4.78, 20.756], [2.81, 4.838, 19.338], [6.681, 8.298, 24.351], [5.555, 6.314, 15.7], [5.23, 6.518, 18.451], [1.428, 1.302, 24.349], [7.713, 8.557, 15.272], [2.53, 8.741, 17.694], [2.156, 6.611, 17.068], [3.874, 4.797, 24.293], [9.12, 1.293, 24.294], [1.497, 1.31, 13.812], [6.435, 4.855, 14.078], [3.264, 6.508, 15.192], [8.816, 3.082, 17.024], [1.351, 10.177, 16.905], [10.255, 4.71, 16.277], [9.489, 9.49, 16.476], [7.039, 4.239, 16.472], [9.521, 1.209, 12.568], [10.223, 9.764, 14.089], [8.72, 5.743, 14.219], [3.172, 1.36, 12.014], [4.914, 3.103, 18.414], [3.813, 8.452, 16.202], [5.121, 10.129, 11.881], [6.099, 0.979, 18.539], [5.257, 8.533, 13.986], [10.602, 6.023, 18.582], [3.346, 2.202, 15.409], [8.91, 8.013, 13.352]]}, "notes_on_the_results": {"known_limit": "Where our DFT code holds a lanthanide's 4f shell in the core, it uses pslibrary's PAW files with an added f projector. That projector was set by agreement with VASP, so a repeat in VASP isn't wholly independent. "}, "run_times": ["melt and quench of 2 cells with the learned potential PET-MAD, 64 runs (164 atoms): 2,217 to 6,336 s each on 4 vCPUs (AMD EPYC, Intel Xeon).", "r²SCAN relaxation in our DFT code, 128 runs (164 atoms): 153 to 1,060 s each on 16 vCPUs (AMD EPYC, Intel Xeon).", "HSE06 single point in our DFT code, 4 runs (164 atoms): 430 to 1,171 s each on 16 vCPUs (AMD EPYC, Intel Xeon)."]}